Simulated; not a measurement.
{"formula": "TmHI2", "space_group": "R3m", "property": "effective masses", "method": {"name": "r²SCAN+rVV10 without spin–orbit coupling or phonons, as the bare bands' conductivity masses, averaged over each edge's carriers at 300 K", "program": "Our DFT code and BoltzTraP2 26.3.1", "known_error": "We have no test with 4f electrons in the core, and in our tests against HSE06 with spin–orbit coupling, r²SCAN's mean masses were 8% off for the electrons of 12 semiconductors and 13% off for the holes of nine, which were mostly too light."}, "notes": ["A carrier's mass is the harmonic mean over directions.", "The distance to the next band is the least at one k-point, among the states within 0.1 eV of the edge.", "Spin–orbit coupling on its heavy atoms can change the masses markedly.", "Real 4f levels, which are left out, can lie within the gap, and then take the place of a band edge.", "Coordinates of k are in the reciprocal axes of the conventional cell.", "The remaining notes are on the crystal's structure and ground state.", "Tm is calculated as trivalent, with its 4f electrons held in the core, so their moment and levels are left out. Its PAW file is pslibrary's, regenerated with an added f projector that was set by agreement with VASP.", "Tm's empty 4f level may really lie below the conduction band, and narrow the gap.", "The gap in r²SCAN+rVV10 is usually too narrow, unless a real 4f level lies inside it.", "With spin–orbit coupling a gap in r²SCAN+rVV10 is usually too narrow, so it needn't be nearer the real one than the gap without.", "The ground state's values with spin–orbit coupling are our DFT code's without it, plus the changes that VASP finds in r²SCAN, since our DFT code can't add it with our PAW files that hold 4f electrons in the core."], "caution": "The crystal's structure or ground state is in some doubt; see the notes after the results.", "structure": {"cell": {"a": 3.92, "c": 23.048}, "sites": [["Tm", "3a", 0, 0, 0], ["H", "3a", 0, 0, 0.3333], ["I", "3a", 0, 0, 0.5763], ["I", "3a", 0, 0, 0.757]], "relaxed_in": "r²SCAN+rVV10", "starting_structure": "a calculated one from the Alexandria database"}, "values": {"electron_mass_mₑ": 0.73, "electron_masses_by_direction_mₑ": {"in the ab plane": 1.1, "along c": 0.42}, "electron_density_of_states_mass_mₑ": 3.8, "effective_density_of_conduction_states_at_300_K_per_cm3": 1.9e+20, "conduction_bottom_at": "near k = (0.19, 0.04, 0)", "distance_to_the_next_conduction_band_eV": 0.65, "hole_mass_mₑ": 1.0, "hole_masses_by_direction_mₑ": {"in the ab plane": 1.3, "along c": 0.72}, "hole_density_of_states_mass_mₑ": 1.8, "effective_density_of_valence_states_at_300_K_per_cm3": 6.2e+19, "valence_top_at": "near k = (0.01, 0.04, 1.5)", "distance_to_the_next_valence_band_eV": 0.36}, "ground_state": {"method": "r²SCAN+rVV10", "program": "our DFT code", "energy_above_hull_meV_per_atom": 0, "magnetic_order_without_4f_moments": "none"}, "notes_on_the_results": {"notes": ["The remaining notes are on the crystal's structure and ground state.", "The ground state's band edges weren't searched for again with spin–orbit coupling, so its gap with that may be too wide."]}, "run_times": {"this_property": ["Our DFT code, r²SCAN+rVV10 single point with band energies, 7 runs (4 atoms, 100 k-points): from 10 s (bands at 66 k-points) to 45 s (bands at 320 k-points) on 4 vCPUs (Intel Xeon), summing to 2.7 min.", "BoltzTraP2, band interpolation and Boltzmann transport (4 atoms, 4 bands, 578 irreducible k-points): 38 s on 4 vCPUs (AMD EPYC).", "Together these used 13 vCPU-minutes."]}}